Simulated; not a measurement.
{"formula": "Ag2ZnSiTe4", "space_group": "I-4", "property": "refractive index and optical absorption", "method": {"name": "r²SCAN+rVV10 by independent particles, moved to HSE06's gap, without excitons, local fields, phonons or spin–orbit coupling", "program": "dft", "known_error": "In our tests on 54 crystals with direct gaps over 1.2 eV, it missed the refractive index measured below the gap by 3% on average, while Abbe numbers were about a quarter too high, and absorption near the edge was often only half the measured."}, "notes": ["If p, d or f levels of Te form a band edge, spin–orbit coupling mixes them, which can shrink the spread between polarisations.", "The onsets share the error of HSE06's gap. In our tests on 80 compounds of Cu or Ag, HSE06 missed the measured gap by 0.35 eV on average, and was usually too narrow.", "The remaining notes are on the crystal's structure and ground state.", "r²SCAN+rVV10 puts Cu's and Ag's filled d levels too high, so such a compound's gap is typically 0.6 to 1.1 eV too narrow, and can close.", "With spin–orbit coupling a gap in r²SCAN+rVV10 is usually too narrow, so it needn't be nearer the real one than the gap without."], "caution": "Some of these results are doubtful; see the notes after them.", "values": {"refractive_index_at_long_wavelengths": 2.96, "electronic_permittivity": 8.74, "refractive_index_at_589_nm": 3.6, "refractive_index_at_589_nm_by_polarisation": {"across c": 3.6, "along c": 3.58}, "birefringence_at_long_wavelengths": 0.02, "birefringence_at_589_nm": 0.025, "abbe_number": null, "onset_of_direct_absorption_at_1_per_μm_eV": 1.72, "onset_above_band_gap_eV": 0.16, "onset_of_direct_absorption_at_10_per_μm_eV": 2.3, "direct_absorption_at_589_nm_per_μm": 5.1, "efficiency_of_an_ideal_solar_cell_0.5_μm_thick_by_direct_absorption_percent": 26.7}, "structure": {"cell": {"a": 6.303, "c": 11.82}, "sites": [["Ag", "2a", 0, 0, 0], ["Ag", "2c", 0, 0.5, 0.25], ["Zn", "2b", 0, 0, 0.5], ["Si", "2d", 0, 0.5, 0.75], ["Te", "8g", 0.2242, 0.2593, 0.627]], "relaxed_in": "r²SCAN+rVV10", "starting_structure": "a calculated one, made by putting other elements into a structure from the Materials Project or the Crystallography Open Database and relaxing it with the learned potential PET-OMat"}, "ground_state": {"method": "r²SCAN+rVV10", "program": "dft", "energy_above_hull_meV_per_atom": 1, "magnetic_order": "none"}, "notes_on_the_results": {"notes": ["Every transition is moved up by 0.46 eV, which makes the least direct gap 1.56 eV, as in HSE06. That is also its band gap.", "The transition across r²SCAN+rVV10's least direct gap, at Γ, is allowed: its Kane energy 2|p|²/m is 3.0 eV, as a mean over polarisations (0.00 across c and 9.1 along c).", "Some polarisation reaches 1 per μm at 1.60 eV, and at 1.76 eV all of them do, a spread of 0.16 eV. By axis, it is first reached at 1.76 eV across c and 1.60 eV along c.", "Up to 9 eV, the mean ε₂, smoothed, has peaks of 8.3 at 2.6 eV and 11 at 4.0 eV.", "Light of 589 nm lies above the direct gap, so the index there is the real part of a complex one, which we haven't tested and which can change fast with the wavelength. The mean index rises by 0.0711 from 656 to 486 nm, for an Abbe number of 36.6, which doesn't count, since the crystal absorbs at or near those wavelengths.", "Sunlight (AM1.5G) offers 26.8 mA/cm² above the band gap of 1.56 eV, of which a film 500 nm thick on a mirror, with no reflection at its front, absorbs 23.0. With only the radiative loss of a perfect absorber with that gap, a film's efficiency would be 26.7%.", "Spin–orbit coupling, which is left out, narrows the least direct gap by 0.21 eV, and may move the onsets by as much. The absorption at 589 nm could then be much stronger."]}, "run_times": {"this_property": ["HSE06 single point with band energies (8 atoms, 75 k-points, bands at 4 k-points): 1.8 min on 16 vCPUs (Intel Xeon).", "r²SCAN+rVV10 single point with independent-particle optics, 2 runs (8 atoms, 75 k-points): 28 s (1 k-point for the optics, 14 empty bands) and 1.7 min (42 empty bands) on 4 vCPUs (AMD EPYC).", "Together these used 38 vCPU-minutes."]}}